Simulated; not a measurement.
{"formula": "PrCd3P3", "space_group": "P6_3/mmc", "property": "quasiparticle band gap", "method": {"name": "G₀W₀ from r²SCAN, without phonons or spin–orbit coupling", "program": "our DFT code", "known_error": "In our tests on six semiconductors with 4f electrons in the core, G₀W₀ from r²SCAN missed the measured optical gap by up to 0.5 eV, either way."}, "notes": ["The 4f electrons of Pr are held in the core, so this is the gap between the other bands, and any 4f level inside it is missed. There is no harder PAW file with that core, so every run has the usual one for Pr.", "Our DFT code gives the quasiparticle levels, and our own scripts extrapolate them in plane waves and k-points and interpolate them onto a denser mesh of k-points.", "The remaining notes are on the crystal's structure and ground state.", "Pr is calculated as trivalent, with its 4f electrons held in the core, so their moment and levels are left out. Its PAW file is pslibrary's, regenerated with an added f projector that was set by agreement with VASP."], "values": {"band_gap_eV": 1.13, "gap_type": "indirect", "valence_top_at": "Γ", "conduction_bottom_at": "M", "least_direct_gap_eV": 1.4, "least_direct_gap_at": "Γ", "numerical_error_eV": 0.08, "quasiparticle_weight_at_valence_top": 0.77, "quasiparticle_weight_at_conduction_bottom": 0.77, "gap_between_the_same_states_in_r²SCAN_eV": 0.63, "gap_between_the_same_states_with_bare_exchange_eV": 5.9}, "structure": {"cell": {"a": 4.294, "c": 21.169}, "sites": [["Pr", "2a", 0, 0, 0], ["Cd", "2c", "1/3", "2/3", 0.25], ["Cd", "4f", "1/3", "2/3", 0.6274], ["P", "2d", "1/3", "2/3", 0.75], ["P", "4f", "1/3", "2/3", 0.0792]], "relaxed_in": "r²SCAN", "starting_structure": "a measured one from the Crystallography Open Database"}, "ground_state": {"method": "r²SCAN", "program": "our DFT code", "energy_above_hull_meV_per_atom": 0, "band_gap_eV": 0.63, "magnetic_order_without_4f_moments": "none"}, "notes_on_the_results": {"notes": ["On 54 k-points, with the screening and the empty bands cut off at 100 eV, G₀W₀'s gap is an unconverged 1.02 eV. Extrapolating the mesh, from 25 and 54 points, changes that by +0.01 eV. Extrapolating the basis, by runs with harder PAW files and cutoffs of up to 260 eV on a coarser mesh, and by a remainder that is fitted to higher cutoffs in small cells, changes it by +0.11 eV. An edge lies between the mesh's points, where the correction is interpolated. The numerical error is about ±0.08 eV, mostly from interpolating between the mesh's k-points."]}, "run_times": {"this_property": ["Our DFT code, G₀W₀@r²SCAN quasiparticle energies with their ground state, 3 runs (14 atoms): from 20 s (25 k-points, 854 bands, 100 eV screening cutoff) to 1.9 min (54 k-points, 854 bands, 100 eV screening cutoff) on 16 vCPUs, summing to 3.0 min.", "Our DFT code, G₀W₀@r²SCAN quasiparticle energies with their ground state, 3 runs (14 atoms, 4 k-points): from 27 s (854 bands, 100 eV screening cutoff) to 2.7 min (1,713 bands, 165 eV screening cutoff) on 4 vCPUs (Intel Xeon), summing to 3.9 min.", "Our DFT code, r²SCAN single point with band energies (14 atoms, 98 k-points, bands at 14 k-points): 22 s on 4 vCPUs (Intel Xeon).", "Together these used 65 vCPU-minutes."]}}